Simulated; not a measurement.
{"material": "amorphous Sc₀.₈Si₀.₂O₁.₆ on Si", "family": "amorphous insulators on silicon, germanium and other cubic channels", "design": {"channel": "Si", "host": "Sc", "guest": "Si", "share": 0.2, "nitrogen": 0}, "what": "one periodic stack of amorphous Sc₀.₈Si₀.₂O₁.₆ and Si(001), with two interfaces", "formula": "Sc36O88Si97", "method": "A stack is periodic, with two abrupt interfaces on Si(001), and has no native oxide, interlayer, hydrogen or fixed charge. The insulator has just enough extra anions to take the electrons of the faces' cut bonds. The insulator was melted and quenched between the faces by the learned potential PET-MAD, with every mass set to 25 u, under restraints that keep the channel whole, its back bonds free of anions, the anions apart and the film unpolarised. Then r²SCAN relaxed it for up to about eight steps at one k-point, with the channel's inner planes held, and lined up the two sides by the potentials at their atoms. The insulator's edges are medians over 6 cells of the glass alone, which PET-MAD quenched and r²SCAN relaxed. They are from PBE0 with 1/ε∞ of exact exchange, in one snapshot of PET-MAD's zero-point and 300 K vibrations. The channel's edges are HSE06's at r²SCAN's lattice, with the valence edge raised as spin–orbit coupling raises r²SCAN's. The code is our DFT code, but for the channel's lattice and spin–orbit shift and the glass's ε∞, which are VASP's.", "check_against_measurements": {"summary": "This method failed its check, against internal photoemission from one group on 12 channels and photoemission from seven groups on silicon. Between channels, a change in the insulator's conduction edge over the channel's valence edge was 0.68 eV off (root mean square), where 0.5 was allowed and predicting no change gives 0.70. A change of insulator was 0.69 eV off for electrons, against 0.64, and 0.87 for holes, against 0.92. Without silica, both were about twice as far off as predicting no change. Against internal photoemission, the conduction edges of insulators other than silica lay 0.5 eV too low on silicon, on average, and 0.5 eV too high on germanium. Barriers for holes were 0.7 eV too high on average, and Al₂O₃'s and HfO₂'s on silicon 0.9 to 2.3 eV too high. Nine of the alloy channels weren't compared, SiGe among them. The channel's gap, which the barrier for electrons subtracts, is unchecked, as are the density, the permittivity and the bonds.", "properties": {}}, "caveats": ["The potential feels no long-range field, and it sets where the ions near the interface end up, and so the interface's dipole. Melting eight pairs again in r²SCAN moved their mean barriers by up to 0.7 eV, and the standard errors leave that out.", "A stack has a gap if r²SCAN gives it over 0.3 eV at its one k-point. The others are averaged in, and the mean is unsound if they are the majority.", "By our own rule, a cell is partly crystallised if its cations' strongest Bragg peak is over half a perfect crystal's. Glassy ones have 0.15 to 0.4 of it, and some lie between.", "The hybrid's gaps of these glasses can miss those of real films by about 2 eV either way. Silica's is 9.9 eV against a measured 8.9 (Afanas'ev and Stesmans, 2000)."], "against_photoemission": "This very pair wasn't compared. In the check's Sc₂O₃ on Si, the insulator's conduction edge over the channel's valence edge is 0.33 eV below one group's measured value, and the barrier for holes is 0.51 eV above what follows from that group's gap of the insulator. This design may miss by another amount.", "this_stack": {"electron_barrier_ev": 2.013, "hole_barrier_ev": 3.354, "r2scan_gap_at_one_k_point_ev": 1.243}, "mean_of_all_stacks": {"electron_barrier_ev": 2.011, "hole_barrier_ev": 3.358, "percent_with_a_gap": 100.0}, "partly_crystallised": false, "strongest_bragg_peak_of_the_cations": 0.236, "mean_atom_of_the_channel_faces": {"bonds_to_insulator_anions": 2.0, "bonds_to_insulator_cations": 0.0, "bonds_along_the_face": 0.0, "share_with_under_four_bonds": 0.0}, "largest_force_left_ev_angstrom": 0.086, "quench_ps": 14.1, "structure_from_learned_potential": {"lattice_angstrom": [[10.88, 0.0, 0.0], [0.0, 10.88, 0.0], [0.0, 0.0, 30.804]], "sites_fractional": [["Si", 0.9879, 0.983, 0.4398], ["Si", 0.2846, 0.2769, 0.442], ["Si", 0.0263, 0.5196, 0.438], ["Si", 0.2326, 0.7305, 0.4406], ["Si", 0.5134, 0.0285, 0.447], ["Si", 0.7236, 0.2341, 0.4435], ["Si", 0.494, 0.4802, 0.4408], ["Si", 0.7845, 0.7705, 0.4413], ["Si", 0.134, 0.3737, 0.3979], ["Si", 0.3824, 0.1297, 0.3976], ["Si", 0.1314, 0.8779, 0.397], ["Si", 0.3809, 0.6247, 0.3989], ["Si", 0.6235, 0.3685, 0.395], ["Si", 0.8732, 0.1283, 0.4002], ["Si", 0.624, 0.8777, 0.4032], ["Si", 0.877, 0.6229, 0.3956], ["Si", 0.0009, 0.25, 0.3551], ["Si", 0.2538, 0.0043, 0.3539], ["Si", 0.0035, 0.7522, 0.3528], ["Si", 0.2541, 0.5021, 0.3533], ["Si", 0.4996, 0.2498, 0.351], ["Si", 0.749, 0.0008, 0.3553], ["Si", 0.5037, 0.7532, 0.3555], ["Si", 0.7486, 0.4992, 0.3531], ["Si", 0.125, 0.125, 0.309], ["Si", 0.375, 0.375, 0.309], ["Si", 0.125, 0.625, 0.309], ["Si", 0.375, 0.875, 0.309], ["Si", 0.625, 0.125, 0.309], ["Si", 0.875, 0.375, 0.309], ["Si", 0.625, 0.625, 0.309], ["Si", 0.875, 0.875, 0.309], ["Si", 0.0, 0.0, 0.2649], ["Si", 0.25, 0.25, 0.2649], ["Si", 0.0, 0.5, 0.2649], ["Si", 0.25, 0.75, 0.2649], ["Si", 0.5, 0.0, 0.2649], ["Si", 0.75, 0.25, 0.2649], ["Si", 0.5, 0.5, 0.2649], ["Si", 0.75, 0.75, 0.2649], ["Si", 0.125, 0.375, 0.2207], ["Si", 0.375, 0.125, 0.2207], ["Si", 0.125, 0.875, 0.2207], ["Si", 0.375, 0.625, 0.2207], ["Si", 0.625, 0.375, 0.2207], ["Si", 0.875, 0.125, 0.2207], ["Si", 0.625, 0.875, 0.2207], ["Si", 0.875, 0.625, 0.2207], ["Si", 0.0, 0.25, 0.1766], ["Si", 0.25, 0.0, 0.1766], ["Si", 0.0, 0.75, 0.1766], ["Si", 0.25, 0.5, 0.1766], ["Si", 0.5, 0.25, 0.1766], ["Si", 0.75, 0.0, 0.1766], ["Si", 0.5, 0.75, 0.1766], ["Si", 0.75, 0.5, 0.1766], ["Si", 0.125, 0.125, 0.1324], ["Si", 0.375, 0.375, 0.1324], ["Si", 0.125, 0.625, 0.1324], ["Si", 0.375, 0.875, 0.1324], ["Si", 0.625, 0.125, 0.1324], ["Si", 0.875, 0.375, 0.1324], ["Si", 0.625, 0.625, 0.1324], ["Si", 0.875, 0.875, 0.1324], ["Si", 0.0034, 0.9965, 0.0882], ["Si", 0.2556, 0.2441, 0.0885], ["Si", 0.9992, 0.5025, 0.0867], ["Si", 0.2503, 0.7516, 0.086], ["Si", 0.5, 0.0013, 0.0847], ["Si", 0.7477, 0.2495, 0.0868], ["Si", 0.5038, 0.4978, 0.0895], ["Si", 0.7546, 0.7468, 0.0868], ["Si", 0.1285, 0.3702, 0.0475], ["Si", 0.377, 0.1297, 0.0375], ["Si", 0.124, 0.8757, 0.0396], ["Si", 0.3864, 0.6257, 0.0456], ["Si", 0.6197, 0.3745, 0.0417], ["Si", 0.8761, 0.1204, 0.0455], ["Si", 0.6315, 0.8736, 0.0426], ["Si", 0.8821, 0.6285, 0.0382], ["Si", 0.0174, 0.2316, 0.004], ["Si", 0.2222, 0.0285, 0.9959], ["Si", 0.9826, 0.7791, 0.9898], ["Si", 0.2677, 0.4854, 0.0076], ["Si", 0.4717, 0.286, 0.9914], ["Si", 0.7719, 0.9831, 0.9988], ["Si", 0.5309, 0.7267, 0.9991], ["Si", 0.7299, 0.5165, 0.9995], ["O", 0.5135, 0.2612, 0.9407], ["O", 0.6489, 0.6801, 0.5704], ["O", 0.9374, 0.429, 0.7222], ["O", 0.2382, 0.7653, 0.5761], ["Sc", 0.8128, 0.7881, 0.5744], ["O", 0.9654, 0.2151, 0.7673], ["Sc", 0.7614, 0.7726, 0.7681], ["O", 0.9409, 0.0607, 0.8459], ["O", 0.6255, 0.5879, 0.6553], ["O", 0.7017, 0.992, 0.8635], ["Sc", 0.2577, 0.3906, 0.6354], ["O", 0.0632, 0.9629, 0.7564], ["Si", 0.2771, 0.6799, 0.5365], ["O", 0.581, 0.5368, 0.4798], ["O", 0.8118, 0.6481, 0.7209], ["O", 0.8732, 0.882, 0.981], ["O", 0.758, 0.9138, 0.6252], ["O", 0.5192, 0.7413, 0.866], ["Si", 0.8656, 0.3634, 0.928], ["Sc", 0.0442, 0.4918, 0.5592], ["O", 0.8893, 0.4254, 0.6361], ["O", 0.6909, 0.374, 0.716], ["O", 0.2413, 0.224, 0.4892], ["O", 0.387, 0.422, 0.5873], ["O", 0.1943, 0.4308, 0.9053], ["Sc", 0.9167, 0.0611, 0.7326], ["O", 0.2615, 0.9872, 0.9468], ["O", 0.9527, 0.2906, 0.9615], ["Sc", 0.6525, 0.1507, 0.9102], ["O", 0.5316, 0.4526, 0.8448], ["Sc", 0.7296, 0.7492, 0.6731], ["O", 0.7327, 0.3321, 0.8052], ["Sc", 0.4533, 0.905, 0.7352], ["O", 0.2982, 0.7958, 0.8987], ["O", 0.0418, 0.7428, 0.9434], ["Sc", 0.903, 0.2388, 0.8255], ["O", 0.2715, 0.2802, 0.7478], ["O", 0.6642, 0.1276, 0.6111], ["O", 0.7067, 0.605, 0.7957], ["O", 0.5703, 0.8514, 0.6865], ["O", 0.4521, 0.5268, 0.7496], ["Sc", 0.6639, 0.0064, 0.6769], ["O", 0.8677, 0.8613, 0.8135], ["O", 0.7939, 0.9, 0.7166], ["O", 0.1052, 0.5775, 0.8526], ["O", 0.0093, 0.1931, 0.6863], ["O", 0.1051, 0.9375, 0.6531], ["Sc", 0.8557, 0.3032, 0.6807], ["O", 0.0792, 0.5855, 0.6109], ["Sc", 0.1003, 0.1093, 0.6317], ["Sc", 0.5232, 0.2714, 0.6012], ["Sc", 0.5472, 0.9114, 0.8381], ["O", 0.2778, 0.7594, 0.4904], ["O", 0.7976, 0.2664, 0.8954], ["Sc", 0.3815, 0.4023, 0.8987], ["O", 0.7897, 0.9726, 0.5475], ["O", 0.4834, 0.7817, 0.9522], ["Sc", 0.3472, 0.4072, 0.7884], ["O", 0.3237, 0.7708, 0.73], ["Sc", 0.0722, 0.9219, 0.818], ["O", 0.2083, 0.5477, 0.529], ["O", 0.9527, 0.4574, 0.901], ["Sc", 0.9951, 0.0006, 0.545], ["O", 0.3273, 0.3074, 0.8458], ["Sc", 0.3791, 0.1319, 0.8363], ["Sc", 0.175, 0.8798, 0.7115], ["Si", 0.078, 0.4374, 0.8726], ["O", 0.7674, 0.4461, 0.9543], ["O", 0.9168, 0.1, 0.5998], ["Sc", 0.3627, 0.1767, 0.7022], ["O", 0.9879, 0.827, 0.5656], ["Sc", 0.526, 0.6263, 0.8076], ["O", 0.1182, 0.7052, 0.6851], ["Sc", 0.1762, 0.6361, 0.9209], ["Sc", 0.2938, 0.3637, 0.537], ["Sc", 0.3021, 0.0795, 0.5276], ["Si", 0.778, 0.0407, 0.5947], ["Sc", 0.5293, 0.4657, 0.6936], ["O", 0.4331, 0.9885, 0.4888], ["O", 0.5788, 0.8068, 0.7837], ["O", 0.5383, 0.0919, 0.716], ["O", 0.3094, 0.0054, 0.7108], ["Si", 0.2961, 0.9498, 0.898], ["O", 0.7721, 0.1454, 0.7006], ["O", 0.2152, 0.0034, 0.8578], ["O", 0.9746, 0.4762, 0.4847], ["O", 0.856, 0.534, 0.5527], ["Si", 0.4321, 0.7204, 0.9077], ["O", 0.3366, 0.5932, 0.8248], ["Sc", 0.7862, 0.4879, 0.7552], ["O", 0.6182, 0.4222, 0.5908], ["O", 0.3609, 0.3894, 0.9789], ["Si", 0.5904, 0.3281, 0.8247], ["O", 0.6237, 0.1279, 0.4583], ["O", 0.3784, 0.546, 0.6596], ["O", 0.3813, 0.5844, 0.9153], ["O", 0.4223, 0.6473, 0.5451], ["O", 0.1586, 0.0552, 0.5684], ["O", 0.5094, 0.2892, 0.781], ["O", 0.1847, 0.5293, 0.7692], ["O", 0.0468, 0.031, 0.4843], ["Si", 0.1952, 0.6233, 0.8111], ["O", 0.5609, 0.2095, 0.8555], ["Sc", 0.7615, 0.5261, 0.6084], ["O", 0.1521, 0.7636, 0.8061], ["Sc", 0.6558, 0.2003, 0.7489], ["O", 0.8869, 0.8749, 0.4518], ["O", 0.4335, 0.0021, 0.8853], ["O", 0.4016, 0.2029, 0.5562], ["O", 0.0515, 0.3379, 0.8363], ["O", 0.7696, 0.0775, 0.7874], ["Sc", 0.0927, 0.318, 0.7314], ["Sc", 0.2683, 0.6061, 0.71], ["Sc", 0.0985, 0.7739, 0.6164], ["O", 0.1205, 0.6332, 0.4456], ["O", 0.763, 0.3193, 0.4838], ["O", 0.2444, 0.2117, 0.6525], ["O", 0.3838, 0.387, 0.4614], ["O", 0.1179, 0.1327, 0.9856], ["O", 0.1515, 0.3493, 0.577], ["O", 0.6299, 0.6208, 0.984], ["Sc", 0.9975, 0.5582, 0.6712], ["O", 0.7063, 0.0564, 0.9599], ["O", 0.8556, 0.6874, 0.6296], ["Si", 0.8152, 0.9945, 0.8293], ["O", 0.1867, 0.5763, 0.9785], ["Sc", 0.5741, 0.6975, 0.5142], ["O", 0.4684, 0.3068, 0.6642], ["Sc", 0.4923, 0.5682, 0.6037], ["Sc", 0.791, 0.4956, 0.4963], ["O", 0.752, 0.7085, 0.4889], ["O", 0.1527, 0.4515, 0.6851], ["O", 0.4453, 0.0086, 0.7967]]}, "structure_after_r2scan": {"lattice_angstrom": [[10.88, 0.0, 0.0], [0.0, 10.88, 0.0], [0.0, 0.0, 30.804]], "sites_fractional": [["Si", 0.988, 0.9798, 0.4411], ["Si", 0.2802, 0.2778, 0.441], ["Si", 0.023, 0.522, 0.4383], ["Si", 0.2309, 0.7289, 0.4407], ["Si", 0.5095, 0.0303, 0.4474], ["Si", 0.72, 0.2329, 0.4437], ["Si", 0.4901, 0.4777, 0.4408], ["Si", 0.7807, 0.7731, 0.4433], ["Si", 0.1298, 0.3754, 0.398], ["Si", 0.3798, 0.1301, 0.3976], ["Si", 0.1304, 0.8773, 0.3974], ["Si", 0.3798, 0.6244, 0.3993], ["Si", 0.6213, 0.3674, 0.3952], ["Si", 0.8728, 0.1269, 0.4019], ["Si", 0.622, 0.879, 0.4043], ["Si", 0.8727, 0.6252, 0.3967], ["Si", 0.9989, 0.2486, 0.3552], ["Si", 0.2526, 0.0034, 0.3537], ["Si", 0.0026, 0.7514, 0.353], ["Si", 0.2528, 0.5014, 0.3533], ["Si", 0.4982, 0.2489, 0.3507], ["Si", 0.7491, 0.0008, 0.3558], ["Si", 0.5036, 0.7531, 0.3556], ["Si", 0.7475, 0.4988, 0.3533], ["Si", 0.125, 0.125, 0.309], ["Si", 0.375, 0.375, 0.309], ["Si", 0.125, 0.625, 0.309], ["Si", 0.375, 0.875, 0.309], ["Si", 0.625, 0.125, 0.309], ["Si", 0.875, 0.375, 0.309], ["Si", 0.625, 0.625, 0.309], ["Si", 0.875, 0.875, 0.309], ["Si", 0.0, 0.0, 0.2649], ["Si", 0.25, 0.25, 0.2649], ["Si", 0.0, 0.5, 0.2649], ["Si", 0.25, 0.75, 0.2649], ["Si", 0.5, 0.0, 0.2649], ["Si", 0.75, 0.25, 0.2649], ["Si", 0.5, 0.5, 0.2649], ["Si", 0.75, 0.75, 0.2649], ["Si", 0.125, 0.375, 0.2207], ["Si", 0.375, 0.125, 0.2207], ["Si", 0.125, 0.875, 0.2207], ["Si", 0.375, 0.625, 0.2207], ["Si", 0.625, 0.375, 0.2207], ["Si", 0.875, 0.125, 0.2207], ["Si", 0.625, 0.875, 0.2207], ["Si", 0.875, 0.625, 0.2207], ["Si", 0.0, 0.25, 0.1766], ["Si", 0.25, 0.0, 0.1766], ["Si", 0.0, 0.75, 0.1766], ["Si", 0.25, 0.5, 0.1766], ["Si", 0.5, 0.25, 0.1766], ["Si", 0.75, 0.0, 0.1766], ["Si", 0.5, 0.75, 0.1766], ["Si", 0.75, 0.5, 0.1766], ["Si", 0.125, 0.125, 0.1324], ["Si", 0.375, 0.375, 0.1324], ["Si", 0.125, 0.625, 0.1324], ["Si", 0.375, 0.875, 0.1324], ["Si", 0.625, 0.125, 0.1324], ["Si", 0.875, 0.375, 0.1324], ["Si", 0.625, 0.625, 0.1324], ["Si", 0.875, 0.875, 0.1324], ["Si", 0.0021, 0.9972, 0.0885], ["Si", 0.2534, 0.2452, 0.0887], ["Si", 0.9977, 0.5032, 0.0872], ["Si", 0.249, 0.7521, 0.0865], ["Si", 0.4985, 0.0017, 0.0854], ["Si", 0.7463, 0.2503, 0.0874], ["Si", 0.5025, 0.4984, 0.0898], ["Si", 0.7528, 0.7471, 0.087], ["Si", 0.124, 0.3699, 0.0479], ["Si", 0.374, 0.1284, 0.0381], ["Si", 0.1213, 0.8745, 0.0401], ["Si", 0.3829, 0.6252, 0.0463], ["Si", 0.6163, 0.3727, 0.0423], ["Si", 0.8725, 0.1206, 0.0463], ["Si", 0.627, 0.8735, 0.0431], ["Si", 0.879, 0.6274, 0.0386], ["Si", 0.013, 0.2311, 0.0049], ["Si", 0.2173, 0.0286, 0.9976], ["Si", 0.9769, 0.7791, 0.9918], ["Si", 0.2644, 0.4843, 0.0086], ["Si", 0.4671, 0.2844, 0.993], ["Si", 0.7682, 0.983, 0.0004], ["Si", 0.5268, 0.7248, 0.0003], ["Si", 0.7252, 0.5154, 0.0011], ["O", 0.5079, 0.2566, 0.9424], ["O", 0.638, 0.6736, 0.5711], ["O", 0.9222, 0.4221, 0.7234], ["O", 0.2298, 0.7575, 0.5769], ["Sc", 0.8033, 0.7771, 0.5732], ["O", 0.9517, 0.2104, 0.7681], ["Sc", 0.7468, 0.7692, 0.7679], ["O", 0.9266, 0.0572, 0.8461], ["O", 0.611, 0.5826, 0.6556], ["O", 0.6882, 0.9878, 0.8643], ["Sc", 0.2189, 0.405, 0.6318], ["O", 0.0491, 0.9594, 0.7572], ["Si", 0.2708, 0.6764, 0.5363], ["O", 0.5769, 0.5328, 0.4806], ["O", 0.7991, 0.6426, 0.7207], ["O", 0.8692, 0.8827, 0.9823], ["O", 0.7462, 0.9038, 0.6257], ["O", 0.5064, 0.7385, 0.8668], ["Si", 0.8575, 0.3606, 0.9293], ["Sc", 0.0331, 0.4927, 0.5559], ["O", 0.8708, 0.4209, 0.6379], ["O", 0.6768, 0.37, 0.7178], ["O", 0.2316, 0.2242, 0.4877], ["O", 0.3683, 0.4146, 0.5894], ["O", 0.1834, 0.4273, 0.9067], ["Sc", 0.9028, 0.0574, 0.7333], ["O", 0.2566, 0.9867, 0.9484], ["O", 0.9465, 0.2886, 0.9624], ["Sc", 0.6437, 0.1471, 0.9117], ["O", 0.5201, 0.4495, 0.846], ["Sc", 0.7158, 0.7431, 0.6725], ["O", 0.7196, 0.3292, 0.8064], ["Sc", 0.4384, 0.9037, 0.7354], ["O", 0.2881, 0.7932, 0.9009], ["O", 0.0336, 0.7408, 0.9451], ["Sc", 0.8899, 0.2355, 0.8266], ["O", 0.2585, 0.2788, 0.7478], ["O", 0.6525, 0.1169, 0.6117], ["O", 0.6927, 0.6026, 0.796], ["O", 0.5573, 0.8458, 0.6873], ["O", 0.4405, 0.5209, 0.7508], ["Sc", 0.6501, 0.0009, 0.677], ["O", 0.8525, 0.8574, 0.8136], ["O", 0.7794, 0.8959, 0.717], ["O", 0.0942, 0.5728, 0.8533], ["O", 0.9926, 0.1854, 0.687], ["O", 0.0944, 0.9309, 0.6525], ["Sc", 0.8378, 0.2982, 0.6821], ["O", 0.0773, 0.5676, 0.6129], ["Sc", 0.0887, 0.1037, 0.6313], ["Sc", 0.5028, 0.2652, 0.6021], ["Sc", 0.5335, 0.9075, 0.8384], ["O", 0.2759, 0.7584, 0.4909], ["O", 0.7888, 0.2639, 0.8969], ["Sc", 0.3706, 0.4002, 0.9003], ["O", 0.7808, 0.9616, 0.5482], ["O", 0.4763, 0.7778, 0.9533], ["Sc", 0.3327, 0.4041, 0.7893], ["O", 0.3076, 0.7685, 0.7306], ["Sc", 0.0583, 0.9196, 0.8192], ["O", 0.2007, 0.5458, 0.5288], ["O", 0.9432, 0.4553, 0.9019], ["Sc", 0.9855, 0.9908, 0.5453], ["O", 0.3166, 0.3051, 0.8471], ["Sc", 0.3709, 0.1312, 0.8369], ["Sc", 0.1605, 0.8767, 0.7117], ["Si", 0.0678, 0.4332, 0.8736], ["O", 0.761, 0.4439, 0.956], ["O", 0.9055, 0.0894, 0.6007], ["Sc", 0.3463, 0.1771, 0.7008], ["O", 0.9795, 0.8163, 0.5668], ["Sc", 0.5128, 0.6225, 0.8085], ["O", 0.1023, 0.7014, 0.6855], ["Sc", 0.1646, 0.6328, 0.9224], ["Sc", 0.2826, 0.3579, 0.5363], ["Sc", 0.284, 0.0758, 0.5249], ["Si", 0.7666, 0.0305, 0.5953], ["Sc", 0.5148, 0.4589, 0.6941], ["O", 0.425, 0.9929, 0.4888], ["O", 0.5646, 0.803, 0.7841], ["O", 0.5236, 0.0838, 0.7172], ["O", 0.2939, 0.0046, 0.7097], ["Si", 0.2842, 0.947, 0.8993], ["O", 0.7558, 0.1404, 0.7019], ["O", 0.1994, 0.9976, 0.8598], ["O", 0.9705, 0.4792, 0.4854], ["O", 0.8447, 0.5332, 0.5527], ["Si", 0.4217, 0.7175, 0.9091], ["O", 0.3244, 0.5895, 0.826], ["Sc", 0.7729, 0.4831, 0.7565], ["O", 0.6005, 0.4151, 0.5921], ["O", 0.3565, 0.388, 0.9799], ["Si", 0.5779, 0.3246, 0.826], ["O", 0.619, 0.1295, 0.4603], ["O", 0.3612, 0.539, 0.6605], ["O", 0.372, 0.581, 0.9165], ["O", 0.4145, 0.6406, 0.5458], ["O", 0.1462, 0.0502, 0.5694], ["O", 0.4946, 0.2836, 0.7831], ["O", 0.172, 0.5289, 0.7703], ["O", 0.0518, 0.0225, 0.486], ["Si", 0.1835, 0.6212, 0.8124], ["O", 0.5503, 0.2054, 0.8567], ["Sc", 0.746, 0.519, 0.6076], ["O", 0.1394, 0.7612, 0.8081], ["Sc", 0.6385, 0.1942, 0.7495], ["O", 0.8858, 0.8742, 0.4555], ["O", 0.4209, 0.9988, 0.8853], ["O", 0.3817, 0.1973, 0.5564], ["O", 0.0398, 0.3329, 0.8376], ["O", 0.7539, 0.0735, 0.7882], ["Sc", 0.0787, 0.3096, 0.7302], ["Sc", 0.2521, 0.6021, 0.7109], ["Sc", 0.0896, 0.7645, 0.6172], ["O", 0.1171, 0.6344, 0.4478], ["O", 0.7616, 0.3202, 0.4834], ["O", 0.2236, 0.2225, 0.6527], ["O", 0.38, 0.385, 0.4619], ["O", 0.1143, 0.1334, 0.9866], ["O", 0.1323, 0.3464, 0.5732], ["O", 0.6265, 0.6203, 0.9852], ["Sc", 0.9769, 0.5554, 0.6729], ["O", 0.7011, 0.0564, 0.9615], ["O", 0.8457, 0.6779, 0.6301], ["Si", 0.8007, 0.9904, 0.8299], ["O", 0.1828, 0.5752, 0.9796], ["Sc", 0.5653, 0.693, 0.5142], ["O", 0.4675, 0.2946, 0.6664], ["Sc", 0.4767, 0.5608, 0.6045], ["Sc", 0.785, 0.4967, 0.4944], ["O", 0.745, 0.7106, 0.491], ["O", 0.133, 0.4509, 0.6877], ["O", 0.4304, 0.0046, 0.7972]]}, "definitions": "The barrier for holes is the channel's valence edge less the insulator's, and that for electrons is the insulator's conduction edge less the channel's. By our own rule, the glass's valence edge passes over one filled level for every 20 anions, which in oxides usually puts it 0.2 to 0.7 eV under the highest, and with nitrogen can put it further. Its conduction edge passes over up to as many empty levels that are spread over fewer than ten atoms.", "run_times": ["r²SCAN and HSE06 on the channel's crystal in our DFT code (8 atoms): 26 s on 16 vCPUs (Intel Xeon).", "melt, quench and vibrations of the glass with PET-MAD, 6 runs (104 atoms): 2,207 to 3,698 s each on 4 vCPUs (AMD EPYC).", "r²SCAN relaxation of the glass in our DFT code, 6 runs (104 atoms): 106 to 353 s each on 16 vCPUs (AMD EPYC, Intel Xeon).", "levels of the glass in our DFT code, once with HSE06 and twice with dielectric-dependent PBE0, 6 runs (104 atoms): 241 to 476 s each on 16 vCPUs (AMD EPYC, Intel Xeon).", "melt and quench of the insulator on the channel with PET-MAD, 10 runs (221 atoms): 1,011 to 1,446 s each on 16 vCPUs (AMD EPYC).", "r²SCAN relaxation of the stack in our DFT code, 10 runs (221 atoms): 116 to 209 s each on 16 vCPUs (Intel Xeon)."]}